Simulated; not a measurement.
{"formula": "CuInGeSe4", "space_group": "I-4", "property": "point defect", "of": {"defect": "In vacancy"}, "method": {"name": "r²SCAN+rVV10 supercell at one k-point, searched from several starting structures in PBEsol, corrected for its size, and set against HSE06's band edges", "program": "VASP 6.6.1, with our DFT code for the band edges and the permittivity, and pydefect 0.10.1 for the correction", "known_error": "This sort of defect wasn't checked systematically, but donors' levels deeper than 0.1 eV were 0.4 eV from measured ones on average, and anion vacancies' 0.6 eV, and localised holes were up to 0.8 eV too deep; formation energies were 0.5 eV off for Schottky and Frenkel pairs, nearly all in halides, and a like calculation of neutral oxygen vacancies was 0.8 eV off."}, "notes": ["Charges from +1 to −3 were calculated, in a supercell of 56 atoms whose images lie 11.5 Å apart. There, at one mean-value k-point, away from Γ, VASP relaxed 30 defect structures with PBEsol, and then, with r²SCAN+rVV10, the best at each charge that the defect held. A relaxation stops, often at its first step in the second functional, once it is predicted to gain under 4 meV more in the first or 8 meV in the second, and that gain is counted. One that runs out of steps may have up to 50 meV left. The size correction (after Kumagai and Oba) uses a static permittivity of 10.7 to 11.8 by axis.", "At a charge of −1 or above, the vacancy's holes can bond the anions around it in many ways. So further starting structures brought those anions together, or moved one towards the empty site. The most promising new structures, if any, were also relaxed in r²SCAN+rVV10, and count where it finds them clearly lower. A still lower one isn't ruled out.", "The remaining notes are on the crystal's structure and ground state.", "r²SCAN+rVV10 puts Cu's and Ag's filled d levels too high, so such a compound's gap is typically 0.6 to 1.1 eV too narrow, and can close."], "caution": "Some of these results are doubtful; see the notes after them.", "values": {"host_band_gap_eV": 1.74, "stable_charges": [0, -1, -2, -3], "further_charges_may_be_stable": true, "transition_levels": [{"charges": "0/-1", "above_valence_band_eV": 0.07, "below_conduction_band_eV": 1.67, "kind": "shallow acceptor"}, {"charges": "-1/-2", "above_valence_band_eV": null, "below_conduction_band_eV": null}, {"charges": "-2/-3", "above_valence_band_eV": 1.02, "below_conduction_band_eV": 0.71}], "formation_energy_with_fermi_level_at_valence_band_top_eV": {"0": 2.88, "-1": 2.95, "-2": 3.67, "-3": 4.69}, "formation_energy_with_fermi_level_in_mid_gap_eV": 1.93, "growth_for_these_energies": {"favours_the_defect": "most", "chemical_potentials_from_elements_at_0_K_eV": {"In": -1.71}, "in_equilibrium_with": ["elemental Se", "solid GeSe₂ from the Materials Project", "solid Cu₃GeSe₄ from OQMD"]}, "opposite_growth": {"chemical_potentials_from_elements_at_0_K_eV": {"In": -1.47}, "in_equilibrium_with": ["solid Cu₃GeSe₄ from OQMD", "solid CuIn₅Se₈ (structure by analogy)", "solid InGeSe₃ from OQMD"], "adds_to_formation_energy_eV": 0.24}, "unpaired_electrons": {"-1": 0, "-2": 1, "-3": 0}}, "structure": {"cell": {"a": 5.744, "c": 10.655}, "sites": [["Cu", "2a", 0, 0, 0], ["In", "2b", 0, 0, 0.5], ["Ge", "2c", 0, 0.5, 0.25], ["Se", "8g", 0.2372, 0.232, 0.137]], "relaxed_in": "r²SCAN+rVV10", "starting_structure": "a calculated one from the Materials Project"}, "ground_state": {"method": "r²SCAN+rVV10", "program": "our DFT code", "energy_above_hull_meV_per_atom": 0, "magnetic_order": "none"}, "notes_on_the_results": {"notes": ["Aligned by the mean electrostatic potential, HSE06's valence-band top lies 0.46 eV below r²SCAN+rVV10's, and its conduction-band bottom 0.23 eV above r²SCAN+rVV10's, whose gap is 1.05 eV with the supercell's settings. Unless it is said below, a deep level stays put while those edges move, so its depth changes by that edge's shift.", "The level (0/−1) is shallow: no deeper state of its hole was found by a search that began in PBEsol, and a hydrogen-like model with a calculated band mass of 0.63 free-electron masses binds it by roughly 0.071 eV. The level (−1/−2) isn't settled, since if the localised hole comes out too deep, it comes out too near the valence band. The crossing (−1/−3) doesn't depend on that, and lies 0.87 eV above the valence-band top. At the level (−2/−3) the hole is localised on a pair of Se that were 3.55 Å apart, though it is at the point of spreading. Its energy is taken from the orbital that it empties, in the distorted cell with that orbital filled, since r²SCAN would spread it out, and moves with the valence-band top from r²SCAN to HSE06. In our tests holes that spread this far over their neighbours came out 0.2 to 0.3 eV too deep in a cell of the usual size.", "At a charge of −3, its 4 nearest Se (at first 2.60 Å away) move about 0.35 Å inwards. At a charge of −1, one Se atom nearby moves 1.0 Å towards the site, and then has 1 Se at 2.39 Å and 1 Ge at 2.46 Å, while one other Se atom moves 1.0 Å towards the site. At a charge of −2 the defect has the localised hole. It is shared by two Se, which close from 3.55 to 3.41 Å and hold 29% and 16% of its orbital.", "The following capture's numbers are only for information, and aren't settled, since the carrier is loosely trapped, and in GaN such a one's emission came out 0.8 eV too low. At a charge of −2 the defect can capture an electron from the conduction-band bottom, which frees 0.71 eV. The atoms then move, by 5.3 amu^½ Å in mass-weighted distance, and give 0.38 eV to phonons, so the emission peaks at 0.33 eV. Of that relaxation, 0.02 eV is the correction for the cell's size, mostly for the ions' polarisation beyond it. The motion and its forces are only those within the cell. By the forces that set off that motion, the phonons' mean energy is 22 meV, and so the Huang–Rhys factor is 17. That makes the band 0.21 eV wide at half its height in the cold, and 0.34 eV at 300 K. The two states' parabolas cross 0.07 eV up, which is the classical barrier to capture without light. Any error in HSE06's gap passes into these energies.", "These further numbers aren't settled. States at a charge of +1 and 0 aren't counted, since this method can't put a further, loosely held hole on the same footing as the trapped first one. If they are counted, then by r²SCAN+rVV10's own states, at +1, 0, −1, −2 and −3, without the trapped one, (+1/0) lies 0.03 eV above the valence-band top, and (0/−1) lies 0.11 eV above the valence-band top. A carrier in a wide orbital is counted from its band edge there, and moves with it from r²SCAN to HSE06. The energy of so spread a hole depends on the cell. At its one k-point, the perfect crystal's highest filled level lies 0.11 eV below the valence-band top.", "With the Fermi level at the conduction-band bottom, Cu on In's site and a distant vacancy of Cu together cost 1.2 eV less, so there this vacancy may turn into such a pair.", "These numbers aren't settled, and are only for information. Counted from the valence-band top, the runs put the level (−1/−2) at 0.72 eV.", "With the Fermi level less than 0.17 eV below the conduction-band bottom its energy is below zero, so it would form until it had pushed the Fermi level back.", "The size correction reaches 2.1 eV, so the energy at a charge of −3 is less sure. The charge −2 is stable by only 0.15 eV, which is within this method's error, so it may not be stable at all. Only the nearest neighbours are listed, so longer bonds may be left out.", "Another form of this crystal is 2 meV per atom lower, so this one may be unstable to a distortion that this supercell can't hold."]}, "run_times": {"this_property": ["Our DFT code, r²SCAN single point, 2 runs (7 atoms): 8 s (4×4×4 k-mesh) and 12 s (245 k-points) on 4 vCPUs (AMD EPYC).", "Our DFT code, r²SCAN single point with band energies, 3 runs (7 atoms): from 7 s (4×4×4 k-mesh, bands at 3 k-points) to 14 s (4×4×4 k-mesh, bands at 62 k-points) on 4 vCPUs (AMD EPYC), summing to 28 s.", "Our DFT code, HSE06 single point with band energies (7 atoms, 5×5×5 k-mesh, bands at 2 k-points): 84 s on 16 vCPUs (AMD EPYC).", "Our DFT code, r²SCAN DFPT Γ-point phonons, permittivity and Born charges with their ground state (7 atoms, 128 k-points, 9×9×9 k-mesh for the density and further k-points of its own for the field's response): 6.8 min on 4 vCPUs (Intel Xeon 6975P-C).", "pydefect, finite-size charge corrections, 36 runs: 2 to 3 s each on 4 vCPUs, summing to 81 s.", "Its runs, timed or not, include those on the perfect crystal, and any on an element, but not those behind its hull of competing phases."]}}